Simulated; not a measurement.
{"formula": "CsPb2MoF8", "space_group": "P-1", "property": "band gap", "method": {"name": "HSE06, without phonons or spin–orbit coupling", "program": "dft", "known_error": "In our one test on a magnet of a 4d or 5d metal HSE06's gap was about 2 eV wider than the measured one, and in 44 magnetic insulators of 3d metals it missed by 0.7 eV on average."}, "notes": ["Whether the gap is direct is judged in the zone of the magnetic cell, which is twice as large as the crystal's primitive cell and folds its bands.", "Spin–orbit coupling, which is left out, may narrow this gap.", "In our tests on 186 insulators with lead, it took 0.3 eV off the gap in the median, and up to 1.4.", "Excitations within a partly filled d shell can absorb light far below this gap.", "An atomic sphere holds only a third to three quarters of a 4d or 5d ion's spin.", "The remaining notes are on the crystal's structure and ground state.", "The gap in r²SCAN+U may be too narrow, but a U on Mo or W can also open a gap in a crystal that is really a metal.", "r²SCAN+U can choose the wrong magnetic order, or give one to a crystal that really has none."], "caution": "The crystal's structure or ground state is in some doubt; see the notes after the results.", "values": {"band_gap_eV": 3.31, "gap_type": "indirect, but nearly direct", "least_direct_gap_eV": 3.33, "band_gap_with_spin_orbit_eV": null, "sizes_of_the_largest_moments_within_atomic_spheres_μB": {"Mo": 1.75}}, "structure": {"cell": {"a": 4.882, "b": 5.807, "c": 8.033, "alpha": 93.71, "beta": 99.97, "gamma": 98.07}, "sites": [["Cs", "1a", 0, 0, 0], ["Pb", "2i", 0.4586, 0.5105, 0.7463], ["Mo", "1b", 0, 0, 0.5], ["F", "2i", -0.011, 0.7331, 0.3075], ["F", "2i", 0.143, 0.7897, 0.6843], ["F", "2i", 0.379, 0.206, 0.4946], ["F", "2i", 0.4472, 0.7133, 0.0188]], "relaxed_in": "r²SCAN+U (U = 2.7 eV on Mo)", "starting_structure": "a calculated one from the Alexandria database"}, "ground_state": {"method": "r²SCAN+U", "program": "dft", "energy_above_hull_meV_per_atom": 67, "band_gap_eV": 3.34, "band_gap_with_spin_orbit_eV": 3.05, "magnetic_order": "antiferromagnetic"}, "notes_on_the_results": {"notes": ["HSE06 with spin–orbit coupling isn't set up here for magnets. The change that the coupling makes in r²SCAN+U would leave a gap of 3.01 eV, but what it does to this partly filled shell there needn't hold in HSE06.", "The remaining notes are on the crystal's structure and ground state.", "Started from a learned potential's guess instead, DFT relaxes the crystal into another form, with space group P-1 and 18.21 Å³ per atom, which is 32 meV per atom lower, and which the energy above the hull doesn't count."]}, "run_times": {"this_property": ["HSE06 single point with band energies (24 atoms, 12 k-points, bands at 6 k-points, spin-polarised): 65 s on 16 vCPUs (Intel Xeon).", "PBEsol+U single point (24 atoms, 8 k-points, spin-polarised): 24 s on 4 vCPUs (Intel Xeon).", "HSE06 single point (24 atoms, 12 k-points, spin-polarised): 58 s on 16 vCPUs (Intel Xeon).", "Together these used 34 vCPU-minutes."]}}